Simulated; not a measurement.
{"material": "amorphous Si₀.₆Al₀.₄O₀.₄N₀.₉₃ on 4H-SiC", "family": "amorphous insulators on GaN and silicon carbide", "design": {"channel": "4H-SiC", "host": "Si", "guest": "Al", "share": 0.4, "nitrogen": 0.7}, "what": "one periodic stack of amorphous Si₀.₆Al₀.₄O₀.₄N₀.₉₃ and 4H-SiC(0001), with two interfaces", "formula": "Al22C120H24N58O24Si153", "method": "Quenched from the melt with the learned potential PET-MAD, and partly relaxed in r²SCAN with the channel's inner planes held. The barriers use this stack's line-up, HSE06 edges for the channel, and dielectric-dependent PBE0 edges for the vibrating glass. The channel is two mirrored halves, whose backs are capped with hydrogen and face each other across a gap.", "check_against_measurements": {"summary": "Barriers for holes were compared with 18 photoemission values from three groups, mostly of simple oxides on GaN. A change of insulator within one group's values was 0.63 eV off, against 1.03 eV for predicting no change, but among the metal oxides alone it was hardly better than predicting no change. Barriers for electrons failed the same check (1.6 eV off, no better than no change), and oxynitrides, the interface's own dipole and the other properties are unchecked.", "properties": {"barrier for holes": {"bar": "missed, with an error in a change of 0.63 eV, where 0.5 was allowed and predicting no change gives 1.03", "least_change_taken_as_resolved": "0.65 eV"}}, "failed": {"barrier for electrons": "an error in a change of 1.63 eV, against a bar of 0.50 and 1.60 for predicting no change"}}, "known_limit": "Against 12 measured cases on GaN and SiC, ten of this method's conduction edges were within about 0.8 eV, as often high as low. MgO's was about 3 eV too low, and that of an oxide of Al and Ti 1.5 eV too high. So a change in the barrier for electrons between insulators was no better than predicting none.", "caveats": ["By our own rule, a cell is partly crystallised if its cations' strongest Bragg peak is over half a perfect crystal's. Glassy ones have 0.15 to 0.4 of it, and some lie between.", "The hybrid's gaps of these glasses can miss those of real films by about 2 eV either way. Silica's is 9.9 eV against a measured 8.9 (Afanas'ev and Stesmans, 2000), and MgO's barriers on GaN are 2.3 eV for holes and 0.1 for electrons, against a measured 1.2 and 2.8 (Supardan and colleagues, 2019)."], "quench_ps": 13.8, "partly_crystallised": false, "strongest_bragg_peak_of_the_cations": 0.218, "barriers_ev": {"electrons": 1.949, "holes": -0.016}, "r2scan_gap_at_one_k_point_ev": 1.449, "largest_force_left_ev_angstrom": 0.092, "structure_from_learned_potential": {"lattice_angstrom": [[9.228, 5.328, 0.0], [-9.228, 5.328, 0.0], [0.0, 0.0, 45.26]], "sites_fractional": [["Si", 0.0073, 0.511, 0.6088], ["Si", 0.168, 0.8409, 0.6015], ["Si", 0.0045, 0.0159, 0.6054], ["Si", 0.1627, 0.3369, 0.6033], ["Si", 0.3419, 0.6659, 0.6066], ["Si", 0.3393, 0.1722, 0.6053], ["Si", 0.4951, 0.4959, 0.605], ["Si", 0.6743, 0.8346, 0.6075], ["Si", 0.4974, 0.9935, 0.6062], ["Si", 0.6677, 0.3366, 0.6067], ["Si", 0.8347, 0.6703, 0.6038], ["Si", 0.8303, 0.1745, 0.6057], ["C", 0.1742, 0.6737, 0.5939], ["C", 0.3351, 0.003, 0.5914], ["C", 0.1725, 0.1734, 0.591], ["C", 0.3324, 0.5013, 0.5906], ["C", 0.5055, 0.8322, 0.5927], ["C", 0.5036, 0.336, 0.5908], ["C", 0.6656, 0.6658, 0.5919], ["C", 0.8344, 0.0058, 0.5922], ["C", 0.6614, 0.1661, 0.5924], ["C", 0.8387, 0.5037, 0.593], ["C", 0.0024, 0.8422, 0.5917], ["C", 0.9983, 0.3412, 0.5913], ["Si", 0.168, 0.6671, 0.55], ["Si", 0.3338, 0.0007, 0.5493], ["Si", 0.1679, 0.1681, 0.5495], ["Si", 0.3335, 0.5005, 0.5494], ["Si", 0.5016, 0.8328, 0.5503], ["Si", 0.5007, 0.3339, 0.5496], ["Si", 0.6658, 0.6662, 0.55], ["Si", 0.8331, 0.001, 0.5502], ["Si", 0.6657, 0.1664, 0.5504], ["Si", 0.834, 0.4995, 0.5504], ["Si", 0.0006, 0.8354, 0.5493], ["Si", 0.999, 0.3351, 0.5499], ["C", 0.1667, 0.5, 0.5361], ["C", 0.3333, 0.8333, 0.5361], ["C", 0.1667, 1.0, 0.5361], ["C", 0.3333, 0.3333, 0.5361], ["C", 0.5, 0.6667, 0.5361], ["C", 0.5, 0.1667, 0.5361], ["C", 0.6667, 0.5, 0.5361], ["C", 0.8333, 0.8333, 0.5361], ["C", 0.6667, 1.0, 0.5361], ["C", 0.8333, 0.3333, 0.5361], ["C", 0.0, 0.6667, 0.5361], ["C", 0.0, 0.1667, 0.5361], ["Si", 0.1667, 0.5, 0.4942], ["Si", 0.3333, 0.8333, 0.4942], ["Si", 0.1667, 1.0, 0.4942], ["Si", 0.3333, 0.3333, 0.4942], ["Si", 0.5, 0.6667, 0.4942], ["Si", 0.5, 0.1667, 0.4942], ["Si", 0.6667, 0.5, 0.4942], ["Si", 0.8333, 0.8333, 0.4942], ["Si", 0.6667, 1.0, 0.4942], ["Si", 0.8333, 0.3333, 0.4942], ["Si", 0.0, 0.6667, 0.4942], ["Si", 0.0, 0.1667, 0.4942], ["C", 0.1667, 0.6667, 0.4803], ["C", 0.3333, 0.0, 0.4803], ["C", 0.1667, 0.1667, 0.4803], ["C", 0.3333, 0.5, 0.4803], ["C", 0.5, 0.8333, 0.4803], ["C", 0.5, 0.3333, 0.4803], ["C", 0.6667, 0.6667, 0.4803], ["C", 0.8333, 0.0, 0.4803], ["C", 0.6667, 0.1667, 0.4803], ["C", 0.8333, 0.5, 0.4803], ["C", 0.0, 0.8333, 0.4803], ["C", 0.0, 0.3333, 0.4803], ["Si", 0.1667, 0.6667, 0.4386], ["Si", 0.3333, 0.0, 0.4386], ["Si", 0.1667, 0.1667, 0.4386], ["Si", 0.3333, 0.5, 0.4386], ["Si", 0.5, 0.8333, 0.4386], ["Si", 0.5, 0.3333, 0.4386], ["Si", 0.6667, 0.6667, 0.4386], ["Si", 0.8333, 0.0, 0.4386], ["Si", 0.6667, 0.1667, 0.4386], ["Si", 0.8333, 0.5, 0.4386], ["Si", 0.0, 0.8333, 0.4386], ["Si", 0.0, 0.3333, 0.4386], ["C", 1.0, 0.5, 0.4248], ["C", 0.1667, 0.8333, 0.4248], ["C", 0.0, 0.0, 0.4248], ["C", 0.1667, 0.3333, 0.4248], ["C", 0.3333, 0.6667, 0.4248], ["C", 0.3333, 0.1667, 0.4248], ["C", 0.5, 0.5, 0.4248], ["C", 0.6667, 0.8333, 0.4248], ["C", 0.5, 1.0, 0.4248], ["C", 0.6667, 0.3333, 0.4248], ["C", 0.8333, 0.6667, 0.4248], ["C", 0.8333, 0.1667, 0.4248], ["Si", 1.0, 0.5, 0.383], ["Si", 0.1667, 0.8333, 0.383], ["Si", 0.0, 0.0, 0.383], ["Si", 0.1667, 0.3333, 0.383], ["Si", 0.3333, 0.6667, 0.383], ["Si", 0.3333, 0.1667, 0.383], ["Si", 0.5, 0.5, 0.383], ["Si", 0.6667, 0.8333, 0.383], ["Si", 0.5, 1.0, 0.383], ["Si", 0.6667, 0.3333, 0.383], ["Si", 0.8333, 0.6667, 0.383], ["Si", 0.8333, 0.1667, 0.383], ["C", 0.1667, 0.6667, 0.369], ["C", 0.3333, 0.0, 0.369], ["C", 0.1667, 0.1667, 0.369], ["C", 0.3333, 0.5, 0.369], ["C", 0.5, 0.8333, 0.369], ["C", 0.5, 0.3333, 0.369], ["C", 0.6667, 0.6667, 0.369], ["C", 0.8333, 0.0, 0.369], ["C", 0.6667, 0.1667, 0.369], ["C", 0.8333, 0.5, 0.369], ["C", 0.0, 0.8333, 0.369], ["C", 0.0, 0.3333, 0.369], ["H", 0.1667, 0.6667, 0.3454], ["H", 0.3333, 0.0, 0.3454], ["H", 0.1667, 0.1667, 0.3454], ["H", 0.3333, 0.5, 0.3454], ["H", 0.5, 0.8333, 0.3454], ["H", 0.5, 0.3333, 0.3454], ["H", 0.6667, 0.6667, 0.3454], ["H", 0.8333, 0.0, 0.3454], ["H", 0.6667, 0.1667, 0.3454], ["H", 0.8333, 0.5, 0.3454], ["H", 0.0, 0.8333, 0.3454], ["H", 0.0, 0.3333, 0.3454], ["Si", 0.9975, 0.4988, 0.0009], ["Si", 0.1643, 0.8311, 0.0008], ["Si", 0.0024, 0.0046, 0.9993], ["Si", 0.1631, 0.3348, 0.0008], ["Si", 0.3301, 0.6623, 0.0004], ["Si", 0.3297, 0.1721, 0.9998], ["Si", 0.5039, 0.5017, 0.0006], ["Si", 0.6696, 0.8316, 0.9999], ["Si", 0.4905, 0.997, 0.9989], ["Si", 0.66, 0.3283, 0.0007], ["Si", 0.8352, 0.6662, 0.0016], ["Si", 0.8234, 0.1622, 0.9973], ["C", 0.1655, 0.6662, 0.0148], ["C", 0.3267, 0.0002, 0.0136], ["C", 0.1631, 0.168, 0.014], ["C", 0.3341, 0.4984, 0.014], ["C", 0.4998, 0.8312, 0.0121], ["C", 0.4986, 0.3334, 0.0147], ["C", 0.6685, 0.6678, 0.0144], ["C", 0.8334, 0.0003, 0.0125], ["C", 0.6613, 0.1635, 0.0135], ["C", 0.8298, 0.4966, 0.0138], ["C", 0.0004, 0.8359, 0.0136], ["C", 0.9934, 0.33, 0.0133], ["Si", 0.1668, 0.6668, 0.0561], ["Si", 0.3322, 0.0001, 0.0555], ["Si", 0.1659, 0.1667, 0.0558], ["Si", 0.3336, 0.4996, 0.0558], ["Si", 0.5003, 0.833, 0.0551], ["Si", 0.4997, 0.3331, 0.056], ["Si", 0.6669, 0.667, 0.0561], ["Si", 0.8335, 0.0004, 0.0552], ["Si", 0.666, 0.1663, 0.0553], ["Si", 0.8325, 0.4989, 0.0559], ["Si", 0.0004, 0.8344, 0.0558], ["Si", 0.9982, 0.3324, 0.0554], ["C", 0.1667, 0.5, 0.0694], ["C", 0.3333, 0.8333, 0.0694], ["C", 0.1667, 1.0, 0.0694], ["C", 0.3333, 0.3333, 0.0694], ["C", 0.5, 0.6667, 0.0694], ["C", 0.5, 0.1667, 0.0694], ["C", 0.6667, 0.5, 0.0694], ["C", 0.8333, 0.8333, 0.0694], ["C", 0.6667, 1.0, 0.0694], ["C", 0.8333, 0.3333, 0.0694], ["C", 0.0, 0.6667, 0.0694], ["C", 0.0, 0.1667, 0.0694], ["Si", 0.1667, 0.5, 0.1113], ["Si", 0.3333, 0.8333, 0.1113], ["Si", 0.1667, 1.0, 0.1113], ["Si", 0.3333, 0.3333, 0.1113], ["Si", 0.5, 0.6667, 0.1113], ["Si", 0.5, 0.1667, 0.1113], ["Si", 0.6667, 0.5, 0.1113], ["Si", 0.8333, 0.8333, 0.1113], ["Si", 0.6667, 1.0, 0.1113], ["Si", 0.8333, 0.3333, 0.1113], ["Si", 0.0, 0.6667, 0.1113], ["Si", 0.0, 0.1667, 0.1113], ["C", 0.1667, 0.6667, 0.1252], ["C", 0.3333, 0.0, 0.1252], ["C", 0.1667, 0.1667, 0.1252], ["C", 0.3333, 0.5, 0.1252], ["C", 0.5, 0.8333, 0.1252], ["C", 0.5, 0.3333, 0.1252], ["C", 0.6667, 0.6667, 0.1252], ["C", 0.8333, 0.0, 0.1252], ["C", 0.6667, 0.1667, 0.1252], ["C", 0.8333, 0.5, 0.1252], ["C", 0.0, 0.8333, 0.1252], ["C", 0.0, 0.3333, 0.1252], ["Si", 0.1667, 0.6667, 0.1669], ["Si", 0.3333, 0.0, 0.1669], ["Si", 0.1667, 0.1667, 0.1669], ["Si", 0.3333, 0.5, 0.1669], ["Si", 0.5, 0.8333, 0.1669], ["Si", 0.5, 0.3333, 0.1669], ["Si", 0.6667, 0.6667, 0.1669], ["Si", 0.8333, 0.0, 0.1669], ["Si", 0.6667, 0.1667, 0.1669], ["Si", 0.8333, 0.5, 0.1669], ["Si", 0.0, 0.8333, 0.1669], ["Si", 0.0, 0.3333, 0.1669], ["C", 1.0, 0.5, 0.1807], ["C", 0.1667, 0.8333, 0.1807], ["C", 0.0, 0.0, 0.1807], ["C", 0.1667, 0.3333, 0.1807], ["C", 0.3333, 0.6667, 0.1807], ["C", 0.3333, 0.1667, 0.1807], ["C", 0.5, 0.5, 0.1807], ["C", 0.6667, 0.8333, 0.1807], ["C", 0.5, 1.0, 0.1807], ["C", 0.6667, 0.3333, 0.1807], ["C", 0.8333, 0.6667, 0.1807], ["C", 0.8333, 0.1667, 0.1807], ["Si", 1.0, 0.5, 0.2225], ["Si", 0.1667, 0.8333, 0.2225], ["Si", 0.0, 0.0, 0.2225], ["Si", 0.1667, 0.3333, 0.2225], ["Si", 0.3333, 0.6667, 0.2225], ["Si", 0.3333, 0.1667, 0.2225], ["Si", 0.5, 0.5, 0.2225], ["Si", 0.6667, 0.8333, 0.2225], ["Si", 0.5, 1.0, 0.2225], ["Si", 0.6667, 0.3333, 0.2225], ["Si", 0.8333, 0.6667, 0.2225], ["Si", 0.8333, 0.1667, 0.2225], ["C", 0.1667, 0.6667, 0.2365], ["C", 0.3333, 0.0, 0.2365], ["C", 0.1667, 0.1667, 0.2365], ["C", 0.3333, 0.5, 0.2365], ["C", 0.5, 0.8333, 0.2365], ["C", 0.5, 0.3333, 0.2365], ["C", 0.6667, 0.6667, 0.2365], ["C", 0.8333, 0.0, 0.2365], ["C", 0.6667, 0.1667, 0.2365], ["C", 0.8333, 0.5, 0.2365], ["C", 0.0, 0.8333, 0.2365], ["C", 0.0, 0.3333, 0.2365], ["H", 0.1667, 0.6667, 0.2601], ["H", 0.3333, 0.0, 0.2601], ["H", 0.1667, 0.1667, 0.2601], ["H", 0.3333, 0.5, 0.2601], ["H", 0.5, 0.8333, 0.2601], ["H", 0.5, 0.3333, 0.2601], ["H", 0.6667, 0.6667, 0.2601], ["H", 0.8333, 0.0, 0.2601], ["H", 0.6667, 0.1667, 0.2601], ["H", 0.8333, 0.5, 0.2601], ["H", 0.0, 0.8333, 0.2601], ["H", 0.0, 0.3333, 0.2601], ["N", 0.1237, 0.2148, 0.9049], ["N", 0.4961, 0.597, 0.7196], ["N", 0.733, 0.5401, 0.7309], ["N", 0.5199, 0.0376, 0.7482], ["Al", 0.2925, 0.6263, 0.7906], ["N", 0.8335, 0.4531, 0.8146], ["Si", 0.9878, 0.1981, 0.657], ["N", 0.0124, 0.5171, 0.9623], ["N", 0.3204, 0.7855, 0.911], ["O", 0.8525, 0.6984, 0.6388], ["Al", 0.2789, 0.2695, 0.7674], ["Si", 0.0381, 0.0085, 0.8168], ["N", 0.6657, 0.0619, 0.8096], ["N", 0.3661, 0.1664, 0.6434], ["Al", 0.1577, 0.6667, 0.8376], ["Si", 0.3164, 0.5484, 0.716], ["Si", 0.1256, 0.2897, 0.8221], ["Si", 0.1789, 0.9539, 0.8773], ["Si", 0.4203, 0.1604, 0.8972], ["N", 0.2656, 0.398, 0.6933], ["N", 0.3982, 0.0414, 0.6954], ["N", 0.1574, 0.4839, 0.913], ["Al", 0.6647, 0.0478, 0.7703], ["O", 0.8339, 0.1246, 0.7502], ["N", 0.5404, 0.6668, 0.8203], ["Al", 0.7657, 0.2865, 0.6681], ["N", 0.9044, 0.8564, 0.7433], ["Al", 0.6301, 0.1387, 0.9445], ["N", 0.7038, 0.6574, 0.9112], ["N", 0.5349, 0.8714, 0.7026], ["Si", 0.235, 0.3939, 0.8983], ["N", 0.5639, 0.1257, 0.9064], ["Al", 0.3717, 0.1886, 0.825], ["O", 0.7018, 0.8188, 0.9619], ["N", 0.0377, 0.6888, 0.7093], ["O", 0.9877, 0.6533, 0.9127], ["N", 0.3584, 0.1751, 0.748], ["Si", 0.9352, 0.5069, 0.7839], ["O", 0.3174, 0.6803, 0.8591], ["N", 0.6993, 0.6483, 0.7851], ["N", 0.0139, 0.054, 0.6429], ["Al", 0.8387, 0.0041, 0.9447], ["Si", 0.1583, 0.4968, 0.9498], ["N", 0.0297, 0.12, 0.8471], ["N", 0.4924, 0.3361, 0.6953], ["Si", 0.9892, 0.6562, 0.949], ["N", 0.1486, 0.3434, 0.641], ["N", 0.8596, 0.9554, 0.8039], ["N", 0.9465, 0.6581, 0.767], ["N", 0.4702, 0.9965, 0.9626], ["Al", 0.06, 0.8666, 0.7255], ["Si", 0.8871, 0.5234, 0.7251], ["Al", 0.8874, 0.3597, 0.8446], ["O", 0.7261, 0.5559, 0.8628], ["N", 0.3883, 0.4786, 0.8792], ["O", 0.1457, 0.8097, 0.9625], ["N", 0.8462, 0.6666, 0.9633], ["Si", 0.7774, 0.755, 0.6626], ["Si", 0.3677, 0.8398, 0.8761], ["N", 0.6594, 0.3421, 0.6447], ["O", 0.304, 0.6354, 0.9647], ["N", 0.8304, 0.1612, 0.8685], ["N", 0.1177, 0.6326, 0.7976], ["Si", 0.6813, 0.7902, 0.7984], ["Si", 0.3657, 0.1713, 0.7109], ["Al", 0.5661, 0.5007, 0.8897], ["Al", 0.3195, 0.9093, 0.9371], ["Al", 0.3893, 0.575, 0.8458], ["O", 0.9647, 0.2802, 0.8161], ["N", 0.1863, 0.1837, 0.8034], ["O", 0.3609, 0.6395, 0.6441], ["Al", 0.2171, 0.7253, 0.7294], ["O", 0.0313, 0.5233, 0.8618], ["N", 0.2529, 0.0197, 0.9146], ["N", 0.456, 0.4547, 0.6423], ["O", 0.3846, 0.806, 0.8072], ["N", 0.2415, 0.4691, 0.8199], ["Al", 0.8322, 0.0927, 0.8272], ["N", 0.9756, 0.1967, 0.6945], ["O", 0.6952, 0.1732, 0.7011], ["N", 0.8997, 0.4263, 0.6939], ["N", 0.4063, 0.0643, 0.8025], ["N", 0.1995, 0.8155, 0.8643], ["N", 0.6767, 0.8227, 0.6459], ["Al", 0.1403, 0.6328, 0.8943], ["Al", 0.8623, 0.6994, 0.8883], ["Al", 0.1753, 0.1226, 0.9352], ["N", 0.6475, 0.861, 0.7668], ["N", 0.2131, 0.8761, 0.7538], ["O", 0.0095, 0.0243, 0.9613], ["Si", 0.4888, 0.9741, 0.819], ["O", 0.6786, 0.6101, 0.6802], ["Si", 0.099, 0.7855, 0.7853], ["N", 0.3171, 0.6462, 0.7491], ["Si", 0.5033, 0.3331, 0.6573], ["N", 0.3246, 0.1205, 0.8638], ["N", 0.5104, 0.9744, 0.8576], ["Si", 0.0599, 0.5747, 0.6816], ["N", 0.4866, 0.3307, 0.9121], ["O", 0.0352, 0.5531, 0.6448], ["O", 0.8609, 0.9931, 0.9075], ["O", 0.1723, 0.9053, 0.6534], ["O", 0.1538, 0.3531, 0.9647], ["O", 0.1473, 0.2616, 0.743], ["N", 0.6917, 0.2925, 0.8573], ["Si", 0.8081, 0.6807, 0.7563], ["Si", 0.5366, 0.52, 0.8], ["Si", 0.3077, 0.4591, 0.6574], ["N", 0.5263, 0.3841, 0.8221], ["Si", 0.6939, 0.6601, 0.9473], ["O", 0.0004, 0.8762, 0.8787], ["Al", 0.8508, 0.9729, 0.7598], ["O", 0.6315, 0.3093, 0.9629], ["N", 0.0808, 0.8824, 0.8114], ["O", 0.9265, 0.8586, 0.683], ["Si", 0.6902, 0.4211, 0.8363], ["Si", 0.1362, 0.2339, 0.708], ["O", 0.4103, 0.4464, 0.7755], ["N", 0.9133, 0.4151, 0.7505], ["Si", 0.357, 0.0129, 0.6588], ["N", 0.2291, 0.6246, 0.6957], ["Al", 0.5179, 0.8268, 0.6634], ["Al", 0.5269, 0.7671, 0.7364], ["Si", 0.9599, 0.1176, 0.8833], ["Si", 0.5914, 0.5161, 0.709], ["Si", 0.5405, 0.0276, 0.7113], ["Al", 0.8778, 0.2629, 0.7223], ["N", 0.5402, 0.511, 0.9625], ["N", 0.3303, 0.2084, 0.9629], ["N", 0.4602, 0.9499, 0.6434], ["N", 0.7933, 0.1353, 0.9598], ["N", 0.174, 0.0891, 0.6992], ["Si", 0.4933, 0.3397, 0.9489], ["Si", 0.0783, 0.9833, 0.668], ["Si", 0.3783, 0.0418, 0.7651], ["Si", 0.6513, 0.1355, 0.8736], ["N", 0.8399, 0.1976, 0.6431]]}, "structure_after_r2scan": {"lattice_angstrom": [[9.228, 5.328, 0.0], [-9.228, 5.328, 0.0], [0.0, 0.0, 45.26]], "sites_fractional": [["Si", 0.0067, 0.5091, 0.6087], ["Si", 0.1667, 0.8398, 0.6034], ["Si", 0.0036, 0.0128, 0.6053], ["Si", 0.1624, 0.3345, 0.6036], ["Si", 0.3405, 0.6635, 0.6066], ["Si", 0.3394, 0.1695, 0.6053], ["Si", 0.4942, 0.4935, 0.6052], ["Si", 0.6736, 0.832, 0.6075], ["Si", 0.4966, 0.9907, 0.6061], ["Si", 0.6678, 0.3348, 0.6067], ["Si", 0.834, 0.6681, 0.6035], ["Si", 0.8302, 0.1725, 0.6058], ["C", 0.1735, 0.6728, 0.5941], ["C", 0.334, 0.0002, 0.5914], ["C", 0.1723, 0.1712, 0.591], ["C", 0.3317, 0.4994, 0.5907], ["C", 0.5048, 0.8298, 0.5924], ["C", 0.5034, 0.3343, 0.5908], ["C", 0.6647, 0.6635, 0.5916], ["C", 0.8338, 0.0038, 0.5921], ["C", 0.6614, 0.1643, 0.5924], ["C", 0.8383, 0.5019, 0.5927], ["C", 0.002, 0.84, 0.5917], ["C", 0.9983, 0.3391, 0.5912], ["Si", 0.1681, 0.6676, 0.5504], ["Si", 0.3333, 0.0001, 0.5495], ["Si", 0.168, 0.1677, 0.5497], ["Si", 0.3333, 0.5001, 0.5495], ["Si", 0.5015, 0.8324, 0.5504], ["Si", 0.5008, 0.3336, 0.5497], ["Si", 0.6655, 0.6657, 0.55], ["Si", 0.833, 0.0006, 0.5504], ["Si", 0.6655, 0.166, 0.5504], ["Si", 0.8341, 0.4992, 0.5505], ["Si", 0.0009, 0.8353, 0.5496], ["Si", 0.9991, 0.3349, 0.55], ["C", 0.1667, 0.5, 0.5361], ["C", 0.3333, 0.8333, 0.5361], ["C", 0.1667, 1.0, 0.5361], ["C", 0.3333, 0.3333, 0.5361], ["C", 0.5, 0.6667, 0.5361], ["C", 0.5, 0.1667, 0.5361], ["C", 0.6667, 0.5, 0.5361], ["C", 0.8333, 0.8333, 0.5361], ["C", 0.6667, 1.0, 0.5361], ["C", 0.8333, 0.3333, 0.5361], ["C", 0.0, 0.6667, 0.5361], ["C", 0.0, 0.1667, 0.5361], ["Si", 0.1667, 0.5, 0.4942], ["Si", 0.3333, 0.8333, 0.4942], ["Si", 0.1667, 1.0, 0.4942], ["Si", 0.3333, 0.3333, 0.4942], ["Si", 0.5, 0.6667, 0.4942], ["Si", 0.5, 0.1667, 0.4942], ["Si", 0.6667, 0.5, 0.4942], ["Si", 0.8333, 0.8333, 0.4942], ["Si", 0.6667, 1.0, 0.4942], ["Si", 0.8333, 0.3333, 0.4942], ["Si", 0.0, 0.6667, 0.4942], ["Si", 0.0, 0.1667, 0.4942], ["C", 0.1667, 0.6667, 0.4803], ["C", 0.3333, 0.0, 0.4803], ["C", 0.1667, 0.1667, 0.4803], ["C", 0.3333, 0.5, 0.4803], ["C", 0.5, 0.8333, 0.4803], ["C", 0.5, 0.3333, 0.4803], ["C", 0.6667, 0.6667, 0.4803], ["C", 0.8333, 0.0, 0.4803], ["C", 0.6667, 0.1667, 0.4803], ["C", 0.8333, 0.5, 0.4803], ["C", 0.0, 0.8333, 0.4803], ["C", 0.0, 0.3333, 0.4803], ["Si", 0.1667, 0.6667, 0.4386], ["Si", 0.3333, 0.0, 0.4386], ["Si", 0.1667, 0.1667, 0.4386], ["Si", 0.3333, 0.5, 0.4386], ["Si", 0.5, 0.8333, 0.4386], ["Si", 0.5, 0.3333, 0.4386], ["Si", 0.6667, 0.6667, 0.4386], ["Si", 0.8333, 0.0, 0.4386], ["Si", 0.6667, 0.1667, 0.4386], ["Si", 0.8333, 0.5, 0.4386], ["Si", 0.0, 0.8333, 0.4386], ["Si", 0.0, 0.3333, 0.4386], ["C", 1.0, 0.5, 0.4248], ["C", 0.1667, 0.8333, 0.4248], ["C", 0.0, 0.0, 0.4248], ["C", 0.1667, 0.3333, 0.4248], ["C", 0.3333, 0.6667, 0.4248], ["C", 0.3333, 0.1667, 0.4248], ["C", 0.5, 0.5, 0.4248], ["C", 0.6667, 0.8333, 0.4248], ["C", 0.5, 1.0, 0.4248], ["C", 0.6667, 0.3333, 0.4248], ["C", 0.8333, 0.6667, 0.4248], ["C", 0.8333, 0.1667, 0.4248], ["Si", 1.0, 0.5, 0.383], ["Si", 0.1667, 0.8333, 0.383], ["Si", 0.0, 0.0, 0.383], ["Si", 0.1667, 0.3333, 0.383], ["Si", 0.3333, 0.6667, 0.383], ["Si", 0.3333, 0.1667, 0.383], ["Si", 0.5, 0.5, 0.383], ["Si", 0.6667, 0.8333, 0.383], ["Si", 0.5, 1.0, 0.383], ["Si", 0.6667, 0.3333, 0.383], ["Si", 0.8333, 0.6667, 0.383], ["Si", 0.8333, 0.1667, 0.383], ["C", 0.1667, 0.6667, 0.369], ["C", 0.3333, 0.0, 0.369], ["C", 0.1667, 0.1667, 0.369], ["C", 0.3333, 0.5, 0.369], ["C", 0.5, 0.8333, 0.369], ["C", 0.5, 0.3333, 0.369], ["C", 0.6667, 0.6667, 0.369], ["C", 0.8333, 0.0, 0.369], ["C", 0.6667, 0.1667, 0.369], ["C", 0.8333, 0.5, 0.369], ["C", 0.0, 0.8333, 0.369], ["C", 0.0, 0.3333, 0.369], ["H", 0.1667, 0.6667, 0.3454], ["H", 0.3333, 0.0, 0.3454], ["H", 0.1667, 0.1667, 0.3454], ["H", 0.3333, 0.5, 0.3454], ["H", 0.5, 0.8333, 0.3454], ["H", 0.5, 0.3333, 0.3454], ["H", 0.6667, 0.6667, 0.3454], ["H", 0.8333, 0.0, 0.3454], ["H", 0.6667, 0.1667, 0.3454], ["H", 0.8333, 0.5, 0.3454], ["H", 0.0, 0.8333, 0.3454], ["H", 0.0, 0.3333, 0.3454], ["Si", 0.9974, 0.4974, 0.0007], ["Si", 0.1642, 0.8295, 0.0006], ["Si", 0.0024, 0.0031, 0.9993], ["Si", 0.1629, 0.3336, 0.0008], ["Si", 0.3292, 0.6605, 0.0002], ["Si", 0.3296, 0.171, 0.9995], ["Si", 0.5034, 0.5001, 0.0003], ["Si", 0.6693, 0.8298, 0.9996], ["Si", 0.4901, 0.9951, 0.9986], ["Si", 0.6595, 0.3268, 0.0006], ["Si", 0.8351, 0.665, 0.0014], ["Si", 0.8231, 0.1601, 0.9972], ["C", 0.1654, 0.6653, 0.0148], ["C", 0.3267, 0.999, 0.0134], ["C", 0.1632, 0.1669, 0.014], ["C", 0.3342, 0.4974, 0.014], ["C", 0.4996, 0.8296, 0.0119], ["C", 0.4984, 0.3322, 0.0147], ["C", 0.6682, 0.6664, 0.0144], ["C", 0.8332, 0.9985, 0.0126], ["C", 0.661, 0.1622, 0.0135], ["C", 0.8295, 0.4953, 0.0137], ["C", 0.0004, 0.8347, 0.0135], ["C", 0.9932, 0.3287, 0.0135], ["Si", 0.1668, 0.6667, 0.0559], ["Si", 0.3319, 0.9998, 0.0553], ["Si", 0.1658, 0.1665, 0.0556], ["Si", 0.3338, 0.4994, 0.0556], ["Si", 0.5002, 0.8326, 0.0548], ["Si", 0.4995, 0.3328, 0.0559], ["Si", 0.6667, 0.6667, 0.0559], ["Si", 0.8335, 0.0001, 0.0551], ["Si", 0.6659, 0.166, 0.0551], ["Si", 0.8323, 0.4984, 0.0557], ["Si", 0.0005, 0.8344, 0.0556], ["Si", 0.9979, 0.332, 0.0553], ["C", 0.1667, 0.5, 0.0694], ["C", 0.3333, 0.8333, 0.0694], ["C", 0.1667, 1.0, 0.0694], ["C", 0.3333, 0.3333, 0.0694], ["C", 0.5, 0.6667, 0.0694], ["C", 0.5, 0.1667, 0.0694], ["C", 0.6667, 0.5, 0.0694], ["C", 0.8333, 0.8333, 0.0694], ["C", 0.6667, 1.0, 0.0694], ["C", 0.8333, 0.3333, 0.0694], ["C", 0.0, 0.6667, 0.0694], ["C", 0.0, 0.1667, 0.0694], ["Si", 0.1667, 0.5, 0.1113], ["Si", 0.3333, 0.8333, 0.1113], ["Si", 0.1667, 1.0, 0.1113], ["Si", 0.3333, 0.3333, 0.1113], ["Si", 0.5, 0.6667, 0.1113], ["Si", 0.5, 0.1667, 0.1113], ["Si", 0.6667, 0.5, 0.1113], ["Si", 0.8333, 0.8333, 0.1113], ["Si", 0.6667, 1.0, 0.1113], ["Si", 0.8333, 0.3333, 0.1113], ["Si", 0.0, 0.6667, 0.1113], ["Si", 0.0, 0.1667, 0.1113], ["C", 0.1667, 0.6667, 0.1252], ["C", 0.3333, 0.0, 0.1252], ["C", 0.1667, 0.1667, 0.1252], ["C", 0.3333, 0.5, 0.1252], ["C", 0.5, 0.8333, 0.1252], ["C", 0.5, 0.3333, 0.1252], ["C", 0.6667, 0.6667, 0.1252], ["C", 0.8333, 0.0, 0.1252], ["C", 0.6667, 0.1667, 0.1252], ["C", 0.8333, 0.5, 0.1252], ["C", 0.0, 0.8333, 0.1252], ["C", 0.0, 0.3333, 0.1252], ["Si", 0.1667, 0.6667, 0.1669], ["Si", 0.3333, 0.0, 0.1669], ["Si", 0.1667, 0.1667, 0.1669], ["Si", 0.3333, 0.5, 0.1669], ["Si", 0.5, 0.8333, 0.1669], ["Si", 0.5, 0.3333, 0.1669], ["Si", 0.6667, 0.6667, 0.1669], ["Si", 0.8333, 0.0, 0.1669], ["Si", 0.6667, 0.1667, 0.1669], ["Si", 0.8333, 0.5, 0.1669], ["Si", 0.0, 0.8333, 0.1669], ["Si", 0.0, 0.3333, 0.1669], ["C", 1.0, 0.5, 0.1807], ["C", 0.1667, 0.8333, 0.1807], ["C", 0.0, 0.0, 0.1807], ["C", 0.1667, 0.3333, 0.1807], ["C", 0.3333, 0.6667, 0.1807], ["C", 0.3333, 0.1667, 0.1807], ["C", 0.5, 0.5, 0.1807], ["C", 0.6667, 0.8333, 0.1807], ["C", 0.5, 1.0, 0.1807], ["C", 0.6667, 0.3333, 0.1807], ["C", 0.8333, 0.6667, 0.1807], ["C", 0.8333, 0.1667, 0.1807], ["Si", 1.0, 0.5, 0.2225], ["Si", 0.1667, 0.8333, 0.2225], ["Si", 0.0, 0.0, 0.2225], ["Si", 0.1667, 0.3333, 0.2225], ["Si", 0.3333, 0.6667, 0.2225], ["Si", 0.3333, 0.1667, 0.2225], ["Si", 0.5, 0.5, 0.2225], ["Si", 0.6667, 0.8333, 0.2225], ["Si", 0.5, 1.0, 0.2225], ["Si", 0.6667, 0.3333, 0.2225], ["Si", 0.8333, 0.6667, 0.2225], ["Si", 0.8333, 0.1667, 0.2225], ["C", 0.1667, 0.6667, 0.2365], ["C", 0.3333, 0.0, 0.2365], ["C", 0.1667, 0.1667, 0.2365], ["C", 0.3333, 0.5, 0.2365], ["C", 0.5, 0.8333, 0.2365], ["C", 0.5, 0.3333, 0.2365], ["C", 0.6667, 0.6667, 0.2365], ["C", 0.8333, 0.0, 0.2365], ["C", 0.6667, 0.1667, 0.2365], ["C", 0.8333, 0.5, 0.2365], ["C", 0.0, 0.8333, 0.2365], ["C", 0.0, 0.3333, 0.2365], ["H", 0.1667, 0.6667, 0.2601], ["H", 0.3333, 0.0, 0.2601], ["H", 0.1667, 0.1667, 0.2601], ["H", 0.3333, 0.5, 0.2601], ["H", 0.5, 0.8333, 0.2601], ["H", 0.5, 0.3333, 0.2601], ["H", 0.6667, 0.6667, 0.2601], ["H", 0.8333, 0.0, 0.2601], ["H", 0.6667, 0.1667, 0.2601], ["H", 0.8333, 0.5, 0.2601], ["H", 0.0, 0.8333, 0.2601], ["H", 0.0, 0.3333, 0.2601], ["N", 0.1241, 0.2105, 0.9048], ["N", 0.4973, 0.5905, 0.7194], ["N", 0.7347, 0.5337, 0.7308], ["N", 0.5207, 0.0312, 0.7479], ["Al", 0.2918, 0.6203, 0.7905], ["N", 0.8336, 0.4443, 0.8145], ["Si", 0.9868, 0.1933, 0.6573], ["N", 0.0116, 0.515, 0.9622], ["N", 0.3237, 0.7797, 0.9107], ["O", 0.8497, 0.6937, 0.6384], ["Al", 0.281, 0.2629, 0.7676], ["Si", 0.0394, 0.0014, 0.8166], ["N", 0.6671, 0.056, 0.8092], ["N", 0.368, 0.163, 0.6431], ["Al", 0.1521, 0.6591, 0.838], ["Si", 0.317, 0.5402, 0.7162], ["Si", 0.1274, 0.2827, 0.8221], ["Si", 0.179, 0.9484, 0.8773], ["Si", 0.4213, 0.1553, 0.8969], ["N", 0.2656, 0.3889, 0.6939], ["N", 0.397, 0.0346, 0.6951], ["N", 0.1574, 0.4795, 0.9131], ["Al", 0.6645, 0.0388, 0.7701], ["O", 0.8328, 0.116, 0.7497], ["N", 0.5443, 0.6607, 0.8208], ["Al", 0.7657, 0.2831, 0.6683], ["N", 0.9064, 0.8504, 0.7432], ["Al", 0.631, 0.1352, 0.9442], ["N", 0.7041, 0.6538, 0.9109], ["N", 0.5339, 0.8651, 0.7023], ["Si", 0.2355, 0.3901, 0.8983], ["N", 0.5638, 0.1193, 0.9063], ["Al", 0.3732, 0.1821, 0.825], ["O", 0.7033, 0.8164, 0.9619], ["N", 0.0402, 0.6849, 0.7087], ["O", 0.9884, 0.6508, 0.9127], ["N", 0.3574, 0.1663, 0.7478], ["Si", 0.9357, 0.499, 0.784], ["O", 0.3153, 0.6742, 0.8583], ["N", 0.7011, 0.6416, 0.7851], ["N", 0.0136, 0.0506, 0.6428], ["Al", 0.8398, 0.0019, 0.9444], ["Si", 0.1569, 0.4936, 0.9496], ["N", 0.0326, 0.1135, 0.8471], ["N", 0.4925, 0.33, 0.6953], ["Si", 0.9896, 0.6542, 0.9488], ["N", 0.1468, 0.3398, 0.6413], ["N", 0.8609, 0.9489, 0.8038], ["N", 0.9471, 0.6495, 0.7665], ["N", 0.47, 0.9952, 0.9623], ["Al", 0.0645, 0.8636, 0.7258], ["Si", 0.8904, 0.5196, 0.7256], ["Al", 0.8857, 0.3502, 0.8447], ["O", 0.7298, 0.552, 0.8627], ["N", 0.3886, 0.4746, 0.8793], ["O", 0.1454, 0.8068, 0.9624], ["N", 0.8474, 0.6657, 0.9631], ["Si", 0.7742, 0.7483, 0.6624], ["Si", 0.3673, 0.8326, 0.8756], ["N", 0.6594, 0.3385, 0.6446], ["O", 0.302, 0.6322, 0.9647], ["N", 0.8303, 0.1541, 0.8679], ["N", 0.1175, 0.626, 0.7979], ["Si", 0.6827, 0.7831, 0.7983], ["Si", 0.3657, 0.1647, 0.7108], ["Al", 0.5675, 0.4969, 0.8891], ["Al", 0.3233, 0.9054, 0.9363], ["Al", 0.39, 0.57, 0.8456], ["O", 0.9666, 0.273, 0.816], ["N", 0.1879, 0.1759, 0.8034], ["O", 0.3614, 0.6364, 0.6438], ["Al", 0.2167, 0.7164, 0.7292], ["O", 0.0304, 0.5134, 0.862], ["N", 0.2536, 0.015, 0.9147], ["N", 0.4524, 0.4488, 0.6423], ["O", 0.3897, 0.8013, 0.8059], ["N", 0.2452, 0.4611, 0.8195], ["Al", 0.8327, 0.0857, 0.8268], ["N", 0.9752, 0.1893, 0.6946], ["O", 0.6939, 0.1676, 0.7008], ["N", 0.9007, 0.4206, 0.694], ["N", 0.4074, 0.0582, 0.8022], ["N", 0.1966, 0.807, 0.8649], ["N", 0.6739, 0.8164, 0.6458], ["Al", 0.1398, 0.6279, 0.8941], ["Al", 0.8627, 0.6956, 0.8879], ["Al", 0.1765, 0.119, 0.9349], ["N", 0.6492, 0.8535, 0.7665], ["N", 0.2139, 0.8682, 0.7538], ["O", 0.0097, 0.0219, 0.9614], ["Si", 0.4902, 0.9677, 0.8185], ["O", 0.6781, 0.602, 0.6798], ["Si", 0.0996, 0.778, 0.7851], ["N", 0.3168, 0.6369, 0.7489], ["Si", 0.5035, 0.3296, 0.6574], ["N", 0.3247, 0.1134, 0.8638], ["N", 0.5101, 0.9677, 0.8572], ["Si", 0.0598, 0.5689, 0.6816], ["N", 0.4883, 0.3264, 0.9117], ["O", 0.0347, 0.5515, 0.6446], ["O", 0.8606, 0.9885, 0.9074], ["O", 0.1715, 0.9013, 0.6511], ["O", 0.1526, 0.3509, 0.9649], ["O", 0.1463, 0.2509, 0.7434], ["N", 0.6912, 0.2867, 0.8578], ["Si", 0.8093, 0.6744, 0.7562], ["Si", 0.5388, 0.5135, 0.8003], ["Si", 0.3055, 0.4538, 0.658], ["N", 0.5274, 0.3776, 0.8225], ["Si", 0.6945, 0.6573, 0.9469], ["O", 0.0006, 0.8733, 0.8789], ["Al", 0.852, 0.9661, 0.7597], ["O", 0.6304, 0.3063, 0.9629], ["N", 0.0798, 0.873, 0.8116], ["O", 0.9235, 0.8517, 0.6824], ["Si", 0.6919, 0.4152, 0.8365], ["Si", 0.1349, 0.2253, 0.7083], ["O", 0.4145, 0.4388, 0.7754], ["N", 0.916, 0.4087, 0.7504], ["Si", 0.3574, 0.0094, 0.6585], ["N", 0.2275, 0.6128, 0.6954], ["Al", 0.515, 0.8203, 0.6632], ["Al", 0.5275, 0.7605, 0.7362], ["Si", 0.9605, 0.1118, 0.8829], ["Si", 0.5929, 0.5101, 0.7091], ["Si", 0.5404, 0.0214, 0.7111], ["Al", 0.8774, 0.2567, 0.7223], ["N", 0.5419, 0.5089, 0.9624], ["N", 0.3306, 0.2082, 0.9627], ["N", 0.458, 0.944, 0.643], ["N", 0.7918, 0.1307, 0.9599], ["N", 0.172, 0.0785, 0.6991], ["Si", 0.4936, 0.3376, 0.9485], ["Si", 0.0747, 0.9763, 0.6677], ["Si", 0.3787, 0.0341, 0.765], ["Si", 0.6507, 0.1287, 0.8733], ["N", 0.8395, 0.1941, 0.6432]]}, "definitions": "The barrier for holes is the channel's valence edge less the insulator's, and that for electrons is the insulator's conduction edge less the channel's. By our own rule, the glass's valence edge passes over one filled level for every 20 anions, which in oxides usually puts it 0.2 to 0.7 eV under the highest, and with nitrogen can put it further. Its conduction edge passes over up to as many empty levels that are spread over fewer than ten atoms.", "run_times": ["r²SCAN and HSE06 on the channel's crystal (8 atoms): 8 s on 16 vCPUs (Intel Xeon).", "melt, quench and vibrations of the glass with PET-MAD, 6 runs (133 atoms): 3,503 to 4,142 s each on 4 vCPUs (AMD EPYC).", "r²SCAN relaxation of the glass in the DFT code, 5 runs (133 atoms): 135 to 203 s each on 16 vCPUs (Intel Xeon).", "levels of the glass in the DFT code, once with HSE06 and twice with dielectric-dependent PBE0, 5 runs (133 atoms): 244 to 558 s each on 16 vCPUs (Intel Xeon).", "r²SCAN relaxation of the glass in the DFT code, with no result: 449 s on 16 vCPUs (Intel Xeon).", "melt and quench of the insulator on the channel with PET-MAD, 10 runs (305 atoms): 1,590 to 4,075 s each on 16 vCPUs (AMD EPYC).", "r²SCAN relaxation of the stack in the DFT code, 10 runs (401 atoms): 188 to 336 s each on 16 vCPUs (Intel Xeon)."]}